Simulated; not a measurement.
{"formula": "La3Ir7Ge2", "space_group": "R-3m", "property": "relaxed structure and formation energy", "method": {"name": "r²SCAN", "program": "dft", "known_error": "On alloys and other crystals with few anions or none in our tests, it missed measured formation enthalpies by 0.05 eV per atom and volumes by 1.5% on average. Its competing phases and elements may have used any of our builds. Put on one zero, their energies agreed within 0.13 meV per atom in nine of ten, but about one magnetic run in fifty ended in another state."}, "notes": ["A learned potential took the relaxation's first steps, and DFT finished it. No distortion of lower symmetry was looked for, except any that an order of spins or orbitals brings, so the crystal may be unstable against one.", "The values with spin–orbit coupling rest on a further run, with no atom moved. All the others leave it out.", "The hull is built from a list of measured and predicted phases of these elements, in the same method. Most of those were relaxed by a learned potential and then loosely by DFT, which in a few left the potential's cell as it was.", "In our tests the cohesive energies of 22 transition metals missed by 0.4 eV per atom on average, and a compound carries its elements' errors in proportion.", "The states at the Fermi level are averaged over about 0.1 eV.", "A label such as La1 counts that element's sites, in the structure's order.", "The formation energy is relative to double hcp La, fcc Ir and diamond Ge.", "Our list of phases has no other structure of this formula, so none was compared."], "values": {"formation_energy_eV_per_atom": -0.732, "energy_above_hull_meV_per_atom": 44, "cohesive_energy_eV_per_atom": 6.52, "band_gap_eV": 0.0, "states_at_fermi_level_per_eV_per_atom": 0.67, "unenhanced_sommerfeld_coefficient_mJ_per_K2_per_mol_of_atoms": 1.58, "density_g_per_cm3": 14.34, "volume_Å3_per_atom": 18.4, "magnetic_order": "none", "formation_energy_with_spin_orbit_eV_per_atom": -0.723, "band_gap_with_spin_orbit_eV": 0.0, "states_at_fermi_level_with_spin_orbit_per_eV_per_atom": 0.67, "dimensions_of_bonding": 3, "is_polar": false, "nearest_neighbours_Å": {"Ir–Ge": 2.49, "Ir–Ir": 2.7, "La–Ir": 3.19, "La–Ge": 3.23}, "neighbours": {"La1": "6 Ge at 3.23 Å, 12 Ir at 3.39 Å and 2 La at 3.47 Å", "La2": "12 Ir (6 at 3.19, 3 at 3.22 and 3 at 3.28 Å) and 4 La (3 at 3.45 and 1 at 3.47 Å)", "Ir1": "6 Ir at 2.70 Å and 6 La at 3.28 Å [icosahedron]", "Ir2": "2 Ge at 2.49 and 2.52 Å, 5 Ir (1 at 2.70, 2 at 2.79 and 2 at 2.80 Å) and 5 La (2 at 3.19, 1 at 3.22 and 2 at 3.39 Å)", "Ge": "6 Ir (3 at 2.49 and 3 at 2.52 Å), 3 La at 3.23 Å and 3 Ge at 3.23 Å"}, "lowest_mixture_of_other_formulas": [{"formula": "LaIr2Ge", "space_group": "I4_1/amd", "share_of_atoms": 0.667, "formation_energy_eV_per_atom": -0.871, "structure_is_by_analogy": true}, {"formula": "LaIr2", "space_group": "Fd-3m", "share_of_atoms": 0.25, "formation_energy_eV_per_atom": -0.781, "structure_is_from": "the Materials Project"}, {"formula": "Ir", "share_of_atoms": 0.083}], "energy_above_that_mixture_meV_per_atom": 44}, "structure": {"cell": {"a": 5.587, "c": 24.504}, "sites": [["La", "3a", 0, 0, 0], ["La", "6c", 0, 0, 0.1414], ["Ir", "3b", 0, 0, 0.5], ["Ir", "18h", 0.167, 0.833, 0.255], ["Ge", "6c", 0, 0, 0.3341]], "relaxed_in": "r²SCAN", "before_relaxation": {"source": "a calculated one from the Alexandria database", "space_group": "R-3m", "cell": {"a": 5.609, "c": 24.745}, "sites": [["La", "3a", 0, 0, 0], ["La", "6c", 0, 0, 0.1411], ["Ir", "3b", 0, 0, 0.5], ["Ir", "18h", 0.1663, 0.8337, 0.2544], ["Ge", "6c", 0, 0, 0.3344]]}}, "notes_on_the_results": {"notes": ["The relaxed crystal is itself among the listed phases, one from Alexandria.", "No lower state came from starting with parallel or opposed spins."]}, "run_times": {"relaxation_and_ground_state": ["The learned potential PET-MAD, first guess at the structure, which DFT may not use (12 atoms): 14 s on 4 vCPUs (AMD EPYC).", "r²SCAN single point, 7 runs (12 atoms): from 12 s (196 k-points, light settings) to 24 s (196 k-points, spin-polarised, light settings) on 4 vCPUs (AMD EPYC), summing to 2.1 min.", "r²SCAN single point, 3 runs (24 atoms, spin-polarised, light settings): from 20 s (98 k-points) to 39 s (100 k-points) on 16 vCPUs (AMD EPYC), summing to 95 s.", "r²SCAN relaxation (12 atoms, 196 k-points, 6 steps): 13 s on 16 vCPUs (AMD EPYC).", "r²SCAN single point with band energies (12 atoms, 196 k-points, bands at 150 k-points): 15 s on 16 vCPUs (AMD EPYC).", "r²SCAN single point with density of states (12 atoms, 108 k-points, 864-point k-mesh for the density of states): 15 s on 16 vCPUs (AMD EPYC).", "r²SCAN+SOC single point with density of states (12 atoms, 108 k-points, 864-point k-mesh for the density of states): 40 s on 16 vCPUs (AMD EPYC).", "Together these used 57 vCPU-minutes."]}}